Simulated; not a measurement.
{"formula": "Ti8Mo2Ir", "space_group": "C2/m", "property": "vacancy", "of": {"defect": "Ir vacancy", "charge": 0}, "method": {"name": "r²SCAN supercell, relaxed in a fixed cell", "program": "dft", "known_error": "In 25 pure metals the vacancy's energy was 0.3 eV from the measured one on average and up to 1.1 eV off; no alloy or metallic compound was checked, and of magnetic compounds only two oxides, whose O vacancies were 0.3 and 0.9 eV too high."}, "notes": ["It is in a supercell of 66 atoms that repeats every 10.4 Å.", "In the compound the chemical potential of Ir is at most its element's, and wherever it is lower, the vacancy costs less by as much.", "The values leave out spin–orbit coupling."], "structure": {"cell": {"a": 14.918, "b": 4.562, "c": 5.221, "beta": 91.77}, "sites": [["Ti", "4i", 0.0863, 0, 0.4347], ["Ti", "4i", 0.1791, 0, 0.9307], ["Ti", "4i", 0.358, 0, 0.7681], ["Ti", "4i", 0.4537, 0, 0.2635], ["Mo", "4i", 0.2703, 0, 0.3519], ["Ir", "2a", 0, 0, 0]], "relaxed_in": "r²SCAN", "starting_structure": "a calculated one from the Alexandria database"}, "values": {"formation_energy_with_its_atom_put_in_its_element_eV": 4.96, "the_same_with_no_atom_moved_eV": 5.47, "element_as": "fcc Ir (space group Fm-3m)", "change_of_net_moment_muB": 0.0}, "ground_state": {"method": "r²SCAN", "program": "dft", "energy_above_hull_meV_per_atom": 24, "magnetic_order": "none"}, "notes_on_the_results": {"notes": ["Relaxing moves the nearest atoms: 8 Ti by 0.07 to 0.31 Å inwards.", "A learned potential (PET-OMat) gave DFT its first guess, and found no other low minimum by pushing the atoms around this vacancy. From the undistorted crystal, DFT reached the same energy."]}, "run_times": {"this_property": ["The learned potential PET-OMat, relaxations of a supercell with a vacancy (65 atoms, 1 defect position): 29 s on 16 vCPUs (AMD EPYC).", "r²SCAN relaxation in a fixed cell, 3 runs (18 k-points): from 30 s (66 atoms, 5 steps) to 89 s (65 atoms, 6 steps) on 16 vCPUs, summing to 2.9 min.", "r²SCAN single point, 7 runs: from 12 s (11 atoms, 900 k-points) to 3.0 min (65 atoms, 18 k-points, spin-polarised) on 16 vCPUs, summing to 11 min.", "r²SCAN single point (11 atoms, 108 k-points): 24 s on 4 vCPUs (Intel Xeon).", "Together these used 3.8 vCPU-hours.", "Its runs, timed or not, include those on the perfect crystal, but not any shared ones behind its element's energy."]}}